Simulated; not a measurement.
{"subject": "Segregation of S in place of W to the (114)[1-10] symmetric tilt boundary of WSi2 (C11b)", "series": ["Guests in place of W at the (114)[1-10] symmetric tilt boundary of WSi2 (C11b), in which the guest changes", "S in place of W at the grain boundaries of WSi2 (C11b), in which the boundary changes"], "method": "Plane-wave PAW r²SCAN, at a cutoff of 330 eV, with no spin–orbit coupling, zero-point energy or entropy. The periodic cell has 144 sites and one guest for every 0.82 nm² of the boundary, 9.1 Å from its images. Its size is fixed, and its second boundary, whose atoms are held, is 12.0 Å away. The learned potential PET-MAD proposed forms at the boundary from 37 starts. r²SCAN relaxed 7 of those forms, mostly the likeliest to be lowest. The perfect crystal, in a cell of 81 sites, was searched likewise. Throughout, the perfect crystal included, the guest replaces one W atom. It may prefer another sort of site, which isn't compared here. A guest beside a vacancy wasn't tried, and a large one may lie lower there. Relaxations ran to 0.015 eV/Å, looser than the program's default, on 4 k-points with a Gaussian smearing of 0.25 eV. Each energy is a single point on 29 k-points, at a smearing of 0.15 eV, with a search for lower electronic states, extrapolated to no smearing. In those the program solves a few k-points and interpolates to the rest, which isn't its default, and the search's trials take a coarser mesh. The other cells' meshes are about as dense. The other methods are such single points on r²SCAN's lowest structures, scaled to their own volume of WSi2: PBEsol (330 eV, lengths × 0.9988) and RPBE (330 eV, lengths × 1.011). Neighbours are an element's atoms up to 1.25 times as far as its nearest. A segregation energy is a form's energy less that of the guest's lowest form in the perfect crystal, so a negative one means that the boundary binds it. The perfect crystal's lowest form was also relaxed in r²SCAN in a cell of 432 sites. That changes its lowest energy by -0.04 eV in r²SCAN, -0.03 eV in PBEsol and -0.03 eV in RPBE, and the segregation energies count from there. Whether the guest would dissolve or precipitate isn't tested.", "known_errors": "In our tests on 6 cases in conducting compounds, twice the area moved the lowest segregation energy by 0.03 eV on average (3% of the mean size, and at most 0.05 eV), and the change in the work of separation by 0.02 eV on average (2% of the mean size, and at most 0.03 eV). Harder searches on other potentials found a form over 0.05 eV lower, in the bulk or at the boundary, in 1 of 20 random cases, and on the faces in 1 of 20. The wider cells were of NiAl, RuAl and TiN, the searches were in those, ZrN and TaN, and neither had a silicide or an antisite. In MoSi2 and WSi2 a defect's energy can converge slowly with the cell's size. So a weak binding's sign may differ at a lower coverage. ", "lab_check": "Too few measurements could be compared to pass or fail our segregation energies in conducting compounds. Against the only one, a loosely measured free energy in NiAl, r²SCAN bound the guest too strongly, by 438% of the measured size.", "clean_boundary": {"method": "r²SCAN", "crystal": "C11b", "disorientation_deg": 81.48, "energy_J_m2": 2.038, "excess_volume_A": 0.17, "work_of_separation_J_m2": 3.56, "roomiest_hole_radius_A": 2.04, "roomiest_hole_radius_in_the_bulk_A": 1.74, "repeat_in_coincidence_cells": 1, "found_by": "A search of 1,028 trials on interatomic potentials, ranked by the learned PET-MAD, varied the grains' slide, the boundary's number of atoms and its repeat, at the crystal's composition. r²SCAN relaxed the lowest candidates, and this is the lowest of those that ended soundly, or the simplest that ties with it. Another form lies within 3% of its energy."}, "in_the_perfect_crystal": [{"form": "in place of W", "r²SCAN": {"site_without_the_guest": {"neighbours": "10 Si at a mean 2.61 Å and 4 W at a mean 3.21 Å", "Voronoi_volume_A3": 13.4}, "guest_off_that_site_A": 0.83, "guest_to_neighbours_A": {"Si": [2.07, 2.37, 2.37, 2.38, 2.38]}, "guest_Voronoi_volume_A3": 13.5, "largest_move_of_the_host_A": 0.29, "guest_Bader_charge_e": -1.6}}], "at_the_boundary": [{"form": "in place of W, 1.0 Å from the plane (the roomiest site)", "such_places_per_nm2": 3.68, "r²SCAN": {"site_without_the_guest": {"neighbours": "9 Si at a mean 2.61 Å and 5 W at a mean 3.23 Å", "Voronoi_volume_A3": 14.2}, "guest_off_that_site_A": 1.16, "guest_to_neighbours_A": {"Si": [2.25, 2.32, 2.66, 2.7], "W": [2.43, 2.48]}, "guest_Voronoi_volume_A3": 14.8, "largest_move_of_the_host_A": 0.44, "guest_Bader_charge_e": -1.22, "segregation_energy_eV": -2.23}}, {"form": "in place of W, on the plane", "such_places_per_nm2": 3.68, "r²SCAN": {"site_without_the_guest": {"neighbours": "8 Si at a mean 2.55 Å and 5 W at a mean 3.31 Å", "Voronoi_volume_A3": 14.1}, "guest_off_that_site_A": 1.06, "guest_to_neighbours_A": {"Si": [2.08, 2.44], "W": [2.47, 2.51]}, "guest_Voronoi_volume_A3": 15.7, "largest_move_of_the_host_A": 0.41, "guest_Bader_charge_e": -1.31, "segregation_energy_eV": -2.21}}, {"form": "in place of W, 1.5 Å from the plane", "such_places_per_nm2": 3.68, "r²SCAN": {"site_without_the_guest": {"neighbours": "10 Si at a mean 2.64 Å and 4 W at a mean 3.21 Å", "Voronoi_volume_A3": 13.9}, "guest_off_that_site_A": 1.07, "guest_to_neighbours_A": {"Si": [2.26, 2.3, 2.38, 2.78, 2.82], "W": [2.45]}, "guest_Voronoi_volume_A3": 14.9, "largest_move_of_the_host_A": 0.49, "guest_Bader_charge_e": -1.34, "segregation_energy_eV": -1.76}}, {"form": "in place of W, on the plane", "such_places_per_nm2": 3.68, "r²SCAN": {"site_without_the_guest": {"neighbours": "10 Si at a mean 2.64 Å and 4 W at a mean 3.33 Å", "Voronoi_volume_A3": 14.2}, "guest_off_that_site_A": 1.15, "guest_to_neighbours_A": {"Si": [2.29, 2.35, 2.72, 2.79], "W": [2.63, 2.63, 2.64]}, "guest_Voronoi_volume_A3": 15.2, "largest_move_of_the_host_A": 0.34, "guest_Bader_charge_e": -1.08, "segregation_energy_eV": -1.62}}, {"form": "in place of W, 2.9 Å from the plane (the tightest site)", "such_places_per_nm2": 3.68, "r²SCAN": {"site_without_the_guest": {"neighbours": "10 Si at a mean 2.62 Å and 4 W at a mean 3.21 Å", "Voronoi_volume_A3": 13.5}, "guest_off_that_site_A": 0.95, "guest_to_neighbours_A": {"Si": [2.1, 2.29, 2.38, 2.42, 2.51]}, "guest_Voronoi_volume_A3": 14.0, "largest_move_of_the_host_A": 0.54, "guest_Bader_charge_e": -1.54, "segregation_energy_eV": -0.33}}], "lowest_form": {"segregation_energy_eV": {"r²SCAN": -2.23, "PBEsol": -2.07, "RPBE": -1.97}, "agreement": "The methods agree on the sign. In r²SCAN, PBEsol and RPBE the boundary binds the guest. They span 0.26 eV, or 12% of the largest."}, "cohesion": {"method": "The cell is parted at the weakest cut that was found for the clean boundary (others may be as weak) by 13 Å of vacuum, with a dipole correction, and relaxed. The change in the work of separation is the guest's energy on the faces less that in its lowest form at the boundary (Rice and Wang's measure), so a positive one strengthens it and a negative one embrittles it. This is ideal brittle parting, with no plasticity, and it matters only as far as the guest gathers there. r²SCAN relaxed 6 of the potential's forms on the faces.", "lab_check": "Too few measurements could be compared to pass or fail our changes to cohesion in conducting compounds. r²SCAN had the right sign for 0 of 2 guests that mechanical tests find to strengthen NiAl's boundaries, or for 2 of 2 with the guest left where the cut finds it. No other compound was checked.", "doubts": ["Some of these results are doubtful; see the notes after them."], "with_the_guest_in_its_lowest_form_on_or_just_under_either_face": {"form": "in the outermost plane of a face that ends in Si, with one W site left empty 3.3 Å away", "r²SCAN": {"site_without_the_guest": {"neighbours": "7 Si at a mean 2.56 Å and 2 W at a mean 3.10 Å"}, "guest_off_that_site_A": 3.29, "guest_to_neighbours_A": {"Si": [2.23, 2.29], "W": [2.54]}, "largest_move_of_the_host_A": 1.64, "guest_Bader_charge_e": -1.23, "change_in_work_function_eV": 0.19, "segregation_energy_eV": -6.31}, "change_in_work_of_separation_eV_per_guest": {"r²SCAN": -4.09, "PBEsol": -3.7, "RPBE": -3.77}, "at_this_coverage": {"r²SCAN": {"J_m2": -0.8, "percent_of_the_clean_work": -22.6}}, "agreement": "The methods agree on the sign. In r²SCAN, PBEsol and RPBE it lowers the work of this parting, which may not be the easiest. They span 0.39 eV, or 10% of the largest."}, "with_the_guest_left_where_that_cut_finds_it": {"form": "1.2 Å beyond the outermost plane of a face that ends in Si, with one W site left empty on the other face", "r²SCAN": {"site_without_the_guest": {"neighbours": "9 Si at a mean 2.64 Å and 4 W at a mean 3.15 Å", "Voronoi_volume_A3": 14.8}, "guest_to_neighbours_A": {"Si": [2.09], "W": [2.41]}, "largest_move_of_the_host_A": 0.31, "guest_Bader_charge_e": -1.11, "change_in_work_function_eV": 0.11, "segregation_energy_eV": -5.07}, "change_in_work_of_separation_eV_per_guest": {"r²SCAN": -2.84, "PBEsol": -2.28, "RPBE": -2.66}, "at_this_coverage": {"r²SCAN": {"J_m2": -0.56, "percent_of_the_clean_work": -15.7}}, "agreement": "The methods agree on the sign. In r²SCAN, PBEsol and RPBE it lowers the work of this parting, which may not be the easiest. They span 0.56 eV, or 20% of the largest."}, "notes_on_the_results": {"doubts": ["A form on the faces that relaxed about 0.5 eV lower isn't counted, since in it the guest and another defect lie apart."]}}, "structure": {"about": "The lowest form at the boundary, relaxed in r²SCAN, in Å, from the guest outwards. The boundary is normal to z.", "cell": [[6.813, -5.988, 0.0], [6.813, 5.988, 0.0], [0.0, 0.0, 24.01]], "atoms": "S 0.00 0.00 0.00; Si -0.39 -1.92 -1.10; Si -2.15 -0.85 0.11; W 1.18 -0.16 -2.12; W -1.73 1.74 -0.32; Si 2.57 -0.66 0.12; Si 0.49 2.55 0.72; Si 0.79 2.28 -1.69; Si -1.88 0.89 2.13; Si 0.42 -2.50 1.66; Si -1.15 0.67 -2.94; W 2.88 1.84 -0.39; Si 2.63 0.90 2.05; Si 0.40 1.76 3.09; Si 0.38 -0.80 3.50; W -1.88 -1.67 2.61; Si -1.79 -3.38 0.71; Si 1.11 -2.71 -2.64; W -3.35 -0.13 -2.08; W 2.65 -1.64 2.56; W -1.22 -1.89 -3.53; W 0.51 -4.14 -0.37; Si -1.84 3.48 1.60; Si -1.18 3.28 -2.60; W -4.21 0.07 1.12; Si 2.71 -3.41 0.72; Si 1.13 1.53 -4.06; Si -1.65 -3.84 -1.66; Si 3.39 0.64 -2.91; Si 2.70 3.49 1.61; Si -3.82 2.27 -1.63; Si 1.07 -1.01 -4.54; Si 4.42 -1.80 -0.79; Si -1.88 0.04 4.58; Si -4.65 -1.76 -0.79; W 0.40 4.32 2.57; W 4.92 0.06 1.10; Si -3.50 -2.69 -2.62; W -1.89 2.61 4.06; W 3.33 -1.88 -3.52; Si 2.67 0.05 4.56; Si 0.29 5.29 0.10; W 0.39 -3.40 4.08; Si -4.15 1.74 3.11; Si 0.38 -5.07 2.08; W 2.67 2.61 4.06; Si -3.43 1.54 -4.04; W 1.06 4.11 -3.54; Si -4.15 -0.80 3.56; Si -1.89 -4.25 3.09; W 0.39 0.88 5.51; Si -1.18 -0.16 -5.49; W -1.18 2.39 -4.99; Si -3.46 -1.00 -4.51; Si -1.87 -2.53 5.06; W 5.74 -0.17 -2.08; Si 0.40 3.45 5.03; Si 4.94 -0.80 3.54; Si -1.15 -4.46 -4.04; Si 2.65 -2.53 5.05; W 1.09 -3.59 -5.00; Si 0.39 -1.68 6.04; Si -5.68 0.65 -2.86; Si 3.37 -0.15 -5.48; W 3.37 2.39 -5.00; W 1.09 0.69 -6.49; Si -1.18 -2.74 -5.98; Si 1.09 3.26 -5.97; W -4.15 0.88 5.54; Si -1.88 1.72 6.54; Si 2.67 1.72 6.54; Si 5.62 -1.01 -4.51; Si 1.09 -1.89 -6.99; W -1.88 -0.83 7.04; Si 3.36 -2.73 -5.96; W -3.45 0.69 -6.49; W 4.93 0.88 5.53; Si -4.15 -1.69 6.06; W 2.66 -0.83 7.03; Si -1.88 4.30 6.06; Si -1.18 1.53 -7.46; Si 0.39 -4.27 6.55; Si -6.42 0.05 4.57; Si -5.72 -0.15 -5.48; Si 0.41 2.56 7.51; Si 0.38 0.03 7.97; Si -3.45 -1.88 -6.98; W -1.18 -1.03 -7.96; Si -1.18 4.10 -6.98; Si 3.36 1.53 -7.46; Si -1.86 -3.43 7.52; W 5.63 0.69 -6.49; Si 2.68 -3.43 7.52; W 3.36 -1.03 -7.96; W 0.39 5.15 7.02; Si 1.09 -4.46 -7.46; Si 1.08 2.39 -8.47; W 0.43 -2.55 8.49; Si 1.09 -0.16 -8.92; Si -4.17 0.03 7.98; Si -1.19 -3.60 -8.47; W -1.84 3.43 8.49; Si -1.90 0.90 9.12; Si 4.92 0.03 7.97; W 1.09 4.96 -7.96; Si -3.46 2.39 -8.47; Si 2.64 0.90 9.12; W 2.70 3.43 8.49; Si -3.45 -0.16 -8.92; Si -1.86 -1.74 9.40; W 1.07 -2.74 -9.45; Si 2.68 -1.74 9.40; Si -1.18 0.68 -9.94; W -1.20 3.25 -9.45; W 0.31 1.68 9.94; Si 0.41 4.24 9.40; Si 0.74 -0.73 10.34; W -3.47 -2.74 -9.45; Si 0.37 -5.08 9.12; Si 3.36 0.68 -9.94; Si 5.63 -0.16 -8.92; Si -1.24 -1.90 -10.42; W -4.23 1.68 9.94; Si -3.80 -0.73 10.34; W 1.14 1.53 -10.90; Si 3.31 -1.90 -10.42; W 4.86 1.68 9.94; Si 1.04 4.09 -10.42; Si 1.01 -0.99 -11.31; Si -5.72 0.68 -9.94; W -3.41 1.53 -10.90; Si -0.68 -2.63 11.21; Si 5.29 -0.73 10.34; W -1.39 -0.22 11.59; Si 1.59 3.35 11.21; W -1.14 -4.45 -10.90; Si -3.53 -0.99 -11.31; W 3.15 -0.22 11.59; Si -2.95 3.35 11.21; Si -1.07 2.29 -11.93; Si 1.20 -3.70 -11.93; Si 3.47 2.29 -11.93; Si 5.55 -0.99 -11.31; W -5.93 -0.22 11.59"}, "run_times": ["relaxations with the learned potential PET-MAD, which propose the guest's sites, 3 runs (81 to 144 atoms): 76 to 322 s each on 16 vCPUs (AMD EPYC, Intel Xeon).", "r²SCAN relaxation, 26 runs (81 to 144 atoms): 54 to 924 s each on 8 vCPUs (AMD EPYC, Intel Xeon).", "r²SCAN single point, with a search for lower electronic states, in the DFT code, 3 runs (81 atoms): 194 to 256 s each on 8 vCPUs (AMD EPYC).", "r²SCAN single point, with a search for lower electronic states, in the DFT code, 4 runs (81 to 432 atoms): 20 to 74 s each on one H100.", "PBEsol stresses of the perfect crystal, for its lattice, in the DFT code (3 atoms): 22 s on 16 vCPUs (AMD EPYC).", "PBEsol single point, with a search for lower electronic states, in the DFT code, 6 runs (81 to 432 atoms): 13 to 29 s each on one H100.", "PBEsol single point, with a search for lower electronic states, in the DFT code, 3 runs (81 atoms): 82 to 115 s each on 8 vCPUs (AMD EPYC).", "RPBE stresses of the perfect crystal, for its lattice, in the DFT code (3 atoms): 25 s on 16 vCPUs (AMD EPYC).", "RPBE single point, with a search for lower electronic states, in the DFT code, 4 runs (81 to 432 atoms): 12 to 31 s each on one H100.", "RPBE single point, with a search for lower electronic states, in the DFT code, 3 runs (81 atoms): 119 to 165 s each on 8 vCPUs (AMD EPYC, Intel Xeon).", "r²SCAN single point, with a search for lower electronic states, in the DFT code, 3 runs (144 atoms): 22 to 35 s each on one H200.", "r²SCAN single point, with a search for lower electronic states, in the DFT code, 5 runs (144 atoms): 337 to 397 s each on 16 vCPUs (AMD EPYC).", "PBEsol single point, with a search for lower electronic states, in the DFT code (144 atoms): 194 s on 16 vCPUs (AMD EPYC).", "RPBE single point, with a search for lower electronic states, in the DFT code (144 atoms): 203 s on 16 vCPUs (AMD EPYC).", "RPBE single point, with a search for lower electronic states, in the DFT code, 3 runs (144 atoms): 16 to 24 s each on one H200.", "r²SCAN relaxation, 4 runs (144 to 432 atoms): 11 to 21 s each on one H100.", "PBEsol single point, with a search for lower electronic states, in the DFT code (144 atoms): 22 s on one H200."]}